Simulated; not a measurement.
{"material": "amorphous SiO₂/largely crystalline HfO₂ with an oxide layer of 75% La and 25% Lu", "family": "dipole layers between amorphous silica and largely crystalline hafnia", "design": {"dopant": "Lu", "codopant": "La", "share": 75}, "added_cations_1e14_per_cm2": {"La": 5.44, "Lu": 1.81}, "method": "Learned potentials made this structure. NEP89 quenched the two films, and PET-MAD relaxed them, and then, with every mass set to 25 u, melted the middle of the stack at 5000 K, held it at 3200 K for 4.5 ps, cooled it to 1400 K in 9 ps and then to 100 K, and relaxed it. r²SCAN at 500 eV (PAW, Γ point, dipole correction) then relaxed it for up to 12 steps, towards 0.12 eV/Å. Atoms tagged 0 stayed where the potentials put them, and those tagged 2 moved as one body. The undoped stacks' and crystalline oxides' values were calculated beforehand in the DFT code, with the same PAW files. A threshold shift is the vacuum step of a blank, which is the same stack with a layer of HfO₂, less this stack's.", "check_against_measurements": "This method missed its check: for six elements, differences between mean shifts were 0.32 V off, where 0.25 was allowed and predicting no change gives 0.44. That supports a large change's direction, and not its size. The other quantities are unchecked. No measured shift was compared for Lu.", "limits": "There is no silicon channel, gate metal or fixed charge, and the layer was put at the interface by hand. The potentials have no explicit long-range electrostatics. PET-MAD's energies favour large dipoles more than r²SCAN's do, so it probably exaggerates differences between layers. The slab's free faces can set its gap. The melt's height is fixed by an assumed volume for each oxide, which the added thickness mostly repeats.", "note": "This is one small glass. Its step scatters from glass to glass by 0.6 to 1.2 V, depending on the layer, so only the mean of many is a prediction. A state's shares are as the DFT code divides it among the atoms, and another division would give other shares.", "zero_of_the_shifts": "The blank only adds HfO₂ to HfO₂, which should shift nothing, yet its vacuum step lies 0.26 ± 0.05 V from that of the stack with no layer, for an unknown cause. So the zero of these shifts is unsure by about that much, and those from the blank were mostly more negative than the measured ones.", "threshold_shift_of_all_cells_V": {"mean": -0.518, "standard_error": 0.065, "cells": 128, "mean_from_the_stack_with_no_layer": -0.254}, "r2SCAN": {"vacuum_step_hafnia_less_silica_eV": -0.428, "slab_gap_eV": 4.049, "highest_filled_state_shares": {"O": 0.96, "Si": 0.0, "Hf": 0.04, "La": 0.0, "Lu": 0.0}, "lowest_empty_state_shares": {"O": 0.43, "Si": 0.01, "Hf": 0.46, "La": 0.1, "Lu": 0.01}, "threshold_shift_V": -0.578, "largest_force_left_eV_per_angstrom": 0.213, "dopants": {"La": {"effective_coordination_number": 5.24, "oxygen_bond_angstrom": 2.419, "share_of_its_oxygens_on_Si": 0.42, "share_of_its_oxygens_on_Hf": 0.71}, "Lu": {"effective_coordination_number": 6.1, "oxygen_bond_angstrom": 2.257, "share_of_its_oxygens_on_Si": 0.3, "share_of_its_oxygens_on_Hf": 0.7}}, "Si_O_Si_bridges": 41, "oxygens_on_one_Si": 14, "O_O_bonds": 0}, "structure_from_the_learned_potentials": {"cell_angstrom": [10.5, 10.5, 29.0], "elements": "O Si O Si O O O O O O Si O Si O O O O Si O Si O O O Si O O Si O O O O Si Si Si O O Si O Si O O O O O O O Si Si Si O Si O Si Si O Si O O O O Si O Si Si O O O O O O Si O O Hf O O Hf Hf Hf Hf O Hf O O Hf O Hf Hf Hf Hf O Hf O O O Hf O O Hf Hf O O O O O O O O O O O Hf Hf O O O O O Hf O Hf Hf O Hf Hf O O O Hf O O O O O O O Hf O O O O O O O La O O La O Lu O O La O O O La La O O O O La Lu", "tags": "01110011101001001010010001100110000011100011000111010000011110111111101121121222211212222111122112211222212212121121222121121112222112111112121111111111111111111111", "positions_angstrom": [[3.092, 1.121, 7.445], [8.945, 5.383, 11.174], [2.808, 5.6, 9.877], [0.907, 9.739, 12.957], [2.183, 6.984, 5.654], [3.866, 6.94, 7.694], [1.831, 2.12, 9.584], [9.644, 8.448, 9.316], [5.189, 0.301, 10.734], [9.058, 6.115, 8.363], [2.309, 8.989, 10.363], [5.565, 9.463, 7.287], [1.804, 0.98, 8.41], [10.388, 5.973, 10.431], [3.583, 2.873, 5.631], [0.832, 9.074, 6.292], [8.845, 1.427, 10.032], [8.568, 6.41, 6.853], [1.764, 10.068, 9.278], [7.041, 9.083, 7.848], [3.903, 4.361, 7.928], [9.402, 5.318, 12.718], [1.005, 6.893, 7.966], [4.42, 4.039, 6.414], [9.868, 6.897, 5.963], [6.456, 0.486, 14.736], [7.072, 1.072, 13.325], [9.535, 0.22, 5.284], [8.294, 2.97, 7.914], [1.438, 4.171, 11.216], [1.502, 7.582, 10.376], [8.001, 0.454, 5.817], [0.483, 0.132, 6.019], [3.167, 1.306, 5.84], [6.786, 10.088, 5.079], [8.024, 4.979, 6.23], [2.389, 6.113, 14.095], [5.342, 6.03, 9.664], [6.052, 6.404, 11.083], [7.524, 7.674, 7.095], [7.779, 2.079, 5.638], [0.487, 0.898, 7.466], [6.723, 9.085, 9.454], [7.702, 6.409, 10.939], [7.997, 10.326, 7.346], [5.934, 3.531, 6.62], [3.774, 6.914, 6.05], [8.071, 2.716, 9.541], [2.311, 2.765, 11.028], [5.72, 8.042, 11.498], [7.532, 3.424, 6.562], [5.592, 5.554, 12.339], [3.947, 5.738, 8.801], [5.308, 9.598, 5.69], [4.627, 8.132, 5.338], [0.841, 7.464, 6.442], [4.285, 0.281, 5.272], [6.455, 2.548, 9.938], [7.22, 10.167, 12.538], [1.961, 2.087, 12.439], [5.369, 1.913, 10.96], [4.343, 5.45, 5.586], [10.273, 7.021, 9.053], [5.347, 9.225, 10.375], [8.626, 3.951, 10.503], [2.125, 6.236, 12.479], [3.992, 2.789, 10.932], [0.481, 3.113, 15.531], [5.042, 1.959, 19.959], [1.712, 0.873, 5.208], [1.651, 5.887, 10.971], [5.872, 2.03, 12.549], [3.711, 3.121, 21.914], [2.033, 6.372, 18.927], [3.224, 2.441, 17.757], [8.912, 8.367, 23.869], [6.587, 6.538, 19.418], [10.208, 3.116, 23.497], [2.297, 8.369, 22.396], [4.96, 3.117, 23.498], [6.432, 10.117, 22.106], [5.424, 1.003, 16.342], [2.668, 7.708, 17.392], [8.961, 6.616, 21.911], [9.765, 2.099, 19.903], [8.911, 1.369, 23.868], [10.208, 6.616, 23.496], [10.21, 10.116, 23.498], [7.545, 1.367, 22.393], [0.247, 4.597, 16.894], [1.501, 8.32, 19.893], [7.22, 6.102, 16.229], [7.419, 8.293, 20.271], [8.96, 10.116, 21.911], [3.662, 8.37, 23.872], [1.674, 8.695, 15.876], [7.826, 7.208, 17.967], [3.662, 4.873, 23.873], [2.296, 4.87, 22.397], [9.737, 6.894, 14.322], [6.134, 2.52, 17.434], [0.852, 4.867, 23.919], [3.662, 1.37, 23.871], [8.912, 4.868, 23.87], [1.183, 6.619, 22.108], [4.916, 7.511, 19.056], [8.962, 3.117, 21.91], [6.105, 8.366, 23.917], [1.498, 10.15, 14.418], [6.434, 3.116, 22.108], [2.217, 4.984, 17.4], [4.96, 10.116, 23.498], [3.296, 3.046, 19.684], [10.36, 8.045, 15.87], [6.104, 1.366, 23.92], [9.136, 5.465, 15.922], [1.183, 3.117, 22.11], [1.183, 10.119, 22.109], [7.546, 4.867, 22.393], [7.795, 1.755, 20.021], [2.295, 1.368, 22.397], [4.524, 8.577, 17.367], [0.168, 6.269, 18.435], [7.545, 8.367, 22.394], [1.782, 10.217, 19.199], [10.09, 3.299, 18.414], [10.214, 0.272, 19.344], [3.711, 10.118, 21.913], [4.959, 6.616, 23.497], [6.432, 6.616, 22.106], [3.712, 6.62, 21.913], [7.357, 4.833, 20.282], [5.601, 7.476, 16.068], [0.854, 8.367, 23.921], [2.24, 4.791, 20.223], [3.69, 9.953, 18.813], [6.419, 3.289, 19.272], [4.362, 2.462, 15.304], [7.748, 7.315, 14.488], [0.854, 1.366, 23.921], [3.958, 10.044, 15.946], [6.104, 4.866, 23.919], [2.156, 9.541, 11.891], [4.674, 4.399, 19.16], [9.488, 8.282, 19.143], [10.39, 0.38, 12.446], [0.94, 5.779, 14.788], [2.174, 1.586, 15.795], [6.062, 10.012, 17.588], [4.497, 4.17, 16.846], [6.077, 4.724, 15.295], [1.972, 1.488, 20.244], [5.86, 8.529, 14.026], [1.408, 10.237, 17.232], [3.396, 4.917, 14.484], [0.001, 8.346, 13.071], [10.35, 2.889, 13.136], [5.655, 10.235, 19.866], [6.495, 5.092, 17.837], [2.88, 7.592, 14.578], [3.875, 8.759, 9.939], [8.274, 2.076, 13.521], [8.969, 9.895, 10.897], [5.076, 3.98, 13.668]]}, "structure_after_r2SCAN": {"cell_angstrom": [10.5, 10.5, 29.0], "elements": "O Si O Si O O O O O O Si O Si O O O O Si O Si O O O Si O O Si O O O O Si Si Si O O Si O Si O O O O O O O Si Si Si O Si O Si Si O Si O O O O Si O Si Si O O O O O O Si O O Hf O O Hf Hf Hf Hf O Hf O O Hf O Hf Hf Hf Hf O Hf O O O Hf O O Hf Hf O O O O O O O O O O O Hf Hf O O O O O Hf O Hf Hf O Hf Hf O O O Hf O O O O O O O Hf O O O O O O O La O O La O Lu O O La O O O La La O O O O La Lu", "tags": "01110011101001001010010001100110000011100011000111010000011110111111101121121222211212222111122112211222212212121121222121121112222112111112121111111111111111111111", "positions_angstrom": [[3.092, 1.121, 7.445], [8.914, 5.41, 11.123], [2.876, 5.617, 9.932], [0.954, 9.74, 12.75], [2.183, 6.984, 5.654], [3.866, 6.94, 7.694], [1.832, 2.054, 9.617], [9.622, 8.469, 9.243], [5.078, 0.308, 10.567], [9.058, 6.115, 8.363], [2.328, 8.94, 10.229], [5.565, 9.463, 7.287], [1.804, 0.98, 8.41], [10.362, 5.969, 10.386], [3.583, 2.873, 5.631], [0.832, 9.074, 6.292], [8.784, 1.439, 10.067], [8.568, 6.41, 6.853], [1.779, 10.016, 9.161], [7.041, 9.083, 7.848], [3.903, 4.361, 7.928], [9.413, 5.338, 12.65], [1.005, 6.893, 7.966], [4.42, 4.039, 6.414], [9.868, 6.897, 5.963], [6.26, 0.461, 14.539], [7.006, 1.001, 13.202], [9.535, 0.22, 5.284], [8.294, 2.97, 7.914], [1.387, 4.135, 11.057], [1.474, 7.557, 10.302], [8.001, 0.454, 5.817], [0.483, 0.132, 6.019], [3.167, 1.306, 5.84], [6.786, 10.088, 5.079], [8.024, 4.979, 6.23], [2.525, 6.196, 13.956], [5.399, 6.031, 9.548], [6.046, 6.424, 10.986], [7.524, 7.674, 7.095], [7.779, 2.079, 5.638], [0.487, 0.898, 7.466], [6.728, 9.089, 9.441], [7.697, 6.455, 10.881], [7.997, 10.326, 7.346], [5.934, 3.531, 6.62], [3.774, 6.914, 6.05], [8.036, 2.715, 9.52], [2.322, 2.769, 11.014], [5.656, 8.027, 11.412], [7.532, 3.424, 6.562], [5.546, 5.524, 12.173], [3.947, 5.738, 8.801], [5.308, 9.598, 5.69], [4.627, 8.132, 5.338], [0.841, 7.464, 6.442], [4.285, 0.281, 5.272], [6.402, 2.55, 9.779], [7.109, 10.127, 12.355], [2.028, 2.171, 12.473], [5.346, 1.898, 10.814], [4.343, 5.45, 5.586], [10.268, 7.046, 9.037], [5.317, 9.22, 10.297], [8.563, 3.96, 10.501], [1.985, 6.144, 12.428], [3.997, 2.824, 10.88], [0.589, 3.225, 15.13], [5.214, 1.909, 19.533], [1.712, 0.873, 5.208], [1.6, 5.855, 10.897], [5.92, 2.011, 12.356], [3.9, 3.065, 21.493], [2.129, 6.317, 18.679], [3.516, 2.171, 17.322], [9.1, 8.311, 23.447], [6.86, 6.552, 19.072], [10.397, 3.06, 23.076], [2.486, 8.312, 21.975], [5.149, 3.06, 23.077], [6.621, 10.06, 21.685], [5.262, 1.002, 16.219], [2.804, 7.524, 17.085], [9.149, 6.559, 21.49], [9.916, 2.084, 19.53], [9.1, 1.313, 23.447], [10.397, 6.56, 23.075], [10.398, 10.059, 23.076], [7.734, 1.31, 21.972], [0.368, 4.627, 16.604], [1.783, 8.232, 19.601], [7.243, 5.993, 15.835], [7.685, 8.296, 19.809], [9.149, 10.059, 21.49], [3.851, 8.313, 23.451], [1.789, 8.539, 15.607], [7.887, 7.222, 17.461], [3.851, 4.817, 23.451], [2.485, 4.813, 21.976], [9.716, 7.01, 14.184], [6.293, 2.471, 17.012], [1.041, 4.81, 23.498], [3.851, 1.314, 23.45], [9.1, 4.812, 23.448], [1.372, 6.562, 21.686], [5.151, 7.495, 18.808], [9.151, 3.061, 21.489], [6.294, 8.31, 23.495], [1.549, 10.057, 14.216], [6.622, 3.06, 21.687], [2.336, 4.801, 17.158], [5.148, 10.06, 23.076], [3.472, 2.949, 19.27], [10.276, 8.252, 15.72], [6.293, 1.31, 23.498], [9.241, 5.485, 15.59], [1.371, 3.061, 21.688], [1.372, 10.062, 21.687], [7.735, 4.81, 21.972], [7.952, 1.726, 19.588], [2.484, 1.312, 21.976], [4.624, 8.459, 17.129], [0.303, 6.284, 18.035], [7.734, 8.311, 21.972], [1.926, 10.13, 18.929], [10.246, 3.281, 18.035], [10.371, 0.282, 18.945], [3.9, 10.062, 21.492], [5.148, 6.56, 23.076], [6.621, 6.56, 21.685], [3.9, 6.563, 21.491], [7.529, 4.785, 19.875], [5.567, 7.268, 15.804], [1.042, 8.311, 23.499], [2.394, 4.688, 19.851], [3.826, 9.922, 18.463], [6.581, 3.271, 18.83], [4.317, 2.403, 14.923], [7.774, 7.369, 14.252], [1.042, 1.31, 23.5], [3.95, 9.831, 15.66], [6.293, 4.809, 23.498], [2.236, 9.536, 11.738], [4.78, 4.311, 18.688], [9.597, 8.448, 18.162], [10.5, 0.426, 12.237], [1.17, 6.273, 14.89], [2.158, 1.556, 15.384], [6.158, 9.922, 17.186], [4.52, 4.153, 16.461], [6.128, 4.589, 14.926], [2.126, 1.452, 19.844], [5.639, 8.576, 13.91], [1.484, 10.02, 16.978], [3.432, 4.946, 14.382], [-0.012, 8.398, 12.825], [10.226, 2.859, 12.91], [5.862, 10.175, 19.479], [6.682, 5.036, 17.498], [3.182, 7.668, 14.187], [3.885, 8.695, 9.801], [8.273, 1.904, 13.449], [8.944, 9.856, 10.892], [4.98, 3.882, 13.373]]}, "run_times": ["melt and quench of 2 cells with the learned potential PET-MAD, 64 runs (164 atoms): 2,238 to 6,788 s each on 4 vCPUs (AMD EPYC, Intel Xeon).", "r²SCAN relaxation, 128 runs (164 atoms): 142 to 1,430 s each on 16 vCPUs (AMD EPYC, Intel Xeon).", "HSE06 single point, 4 runs (164 atoms): 454 to 847 s each on 16 vCPUs (AMD EPYC, Intel Xeon)."]}